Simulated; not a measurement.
{"formula": "SrZrO3", "space_group": "Pnma", "property": "thermal expansion", "method": {"name": "the quasi-harmonic approximation to first order (Grüneisen's relation), by finite displacements in r²SCAN", "program": "The DFT code for the forces and stresses, with our own scripts for the phonons and their sums", "known_error": "In our test of r²SCAN on 31 insulators without moments, mostly simple and all bonded in three dimensions, the mean coefficient near 300 K was typically 9% from the measured one, and nine in ten were within 20%, while the seven whose axes were compared, all uniaxial, were typically 1 × 10⁻⁶/K off along an axis and 4 at worst, which a crystal that expands more may exceed."}, "notes": ["The phonons are frozen waves at 4 special wavevectors, in supercells of up to 40 atoms, with the crystal pulled and pushed by up to 0.8%.", "The modes and the stiffness are kept as at 0 K, so above 300 K a real crystal's coefficient usually rises further than these do.", "The full quasi-harmonic approximation, which lets the crystal soften as it swells and here, as a simplification, takes each frequency as a straight line in the strain, tends to overshoot in insulators.", "The listed modes are at the volume of 0 K, and their Grüneisen parameters are for pressure from all sides. A single mode's is less sure than a group's, above all at a low frequency.", "Left out are defects, melting and other changes of phase, and any anharmonicity beyond the modes' shift with strain.", "A mean coefficient is over the directions, and at one temperature unless a range is named. The bulk moduli are Reuss's bound. Those at 0 and 300 K are the static lattice's at those temperatures' volumes, so they have only the softening that comes from swelling. The modes are grouped by frequency, and their Grüneisen parameters are weighted by heat capacity. Those, the thermal pressures and any compliances are at the volume of 0 K with zero-point motion, and the mean coefficient is the thermal pressure over three times the modulus there.", "Wavevectors q are in the reciprocal axes of the conventional cell.", "The remaining notes are on the crystal's structure and ground state.", "The gap in r²SCAN is typically 20 to 30% too narrow, by our tests."], "values": {"mean_linear_expansion_at_300_K_1e-6_per_K": 8.2, "expansion_by_axis_at_300_K_1e-6_per_K": {"a": 1.5, "b": 10.4, "c": 12.6}, "thermal_pressure_by_axis_at_300_K_MPa_per_K": {"a": 2.7, "b": 4.3, "c": 4.5}, "compliances_at_0_K_per_TPa": {"S11": 4.69, "S22": 4.25, "S33": 4.87, "S12": -0.91, "S13": -1.61, "S23": -1.19}, "mean_linear_expansion_by_temperature_1e-6_per_K": {"100 K": 4.2, "200 K": 7.0, "300 K": 8.2, "400 K": 8.8, "500 K": 9.1, "700 K": 9.4, "1000 K": 9.6, "1300 K": 9.7}, "mean_linear_expansion_from_300_to_1000_K_1e-6_per_K": 9.3, "fully_quasi_harmonic_expansion_at_300_K_1e-6_per_K": 8.5, "mean_gruneisen_parameter_at_300_K": 1.58, "mean_frequency_by_third_of_the_modes_cm-1": {"lowest": 123, "middle": 263, "highest": 510}, "gruneisen_parameter_by_third_of_the_modes": {"lowest": 1.9, "middle": 1.3, "highest": 1.4}, "part_of_mean_expansion_by_third_of_the_modes_1e-6_per_K": {"lowest": 3.9, "middle": 2.4, "highest": 1.9}, "thermal_pressure_at_300_K_MPa_per_K": 3.8, "zero_point_swelling_percent_of_volume": 0.6, "volume_at_300_K_Å3_per_atom": 14.03, "density_at_300_K_g_per_cm3": 5.37, "static_bulk_modulus_GPa": 160, "bulk_modulus_at_0_K_GPa": 156, "bulk_modulus_at_300_K_GPa": 154, "heat_capacity_at_constant_pressure_at_300_K_J_per_K_mol_atoms": 20.8, "specific_heat_at_300_K_J_per_g_K": 0.458, "calculated_wavevectors": [{"at": "q = (0, 1/2, 0)", "percent_of_zone": 25.0, "modes_as_cm-1_and_gruneisen_parameter": [[70, 1.4], [70, 1.4], [72, 0.9], [72, 0.9], [98, 2.4], [98, 2.4], [106, 2.6], [106, 2.6], [119, 3.1], [119, 3.1], [122, 1.2], [122, 1.2], [130, 2.9], [130, 2.9], [145, 2.2], [145, 2.2], [162, 2.5], [162, 2.5], [173, 1.9], [173, 1.9], [176, 1.92], [176, 1.92], [200, 1.38], [200, 1.38], [233, 2.03], [233, 2.03], [234, 0.62], [234, 0.62], [234, 0.83], [234, 0.83], [261, 2.25], [261, 2.25], [270, 1.28], [270, 1.28], [300, 1.68], [300, 1.68], [311, 1.31], [311, 1.31], [321, 1.68], [321, 1.68], [376, 0.42], [376, 0.42], [395, 0.83], [395, 0.83], [419, 0.95], [419, 0.95], [435, 0.75], [435, 0.75], [477, 1.91], [477, 1.91], [493, 1.93], [493, 1.93], [508, 2.22], [508, 2.22], [536, 2.05], [536, 2.05], [709, 1.31], [709, 1.31], [770, 1.15], [770, 1.15]]}, {"at": "q = (1/2, 1/2, 0)", "percent_of_zone": 25.0, "modes_as_cm-1_and_gruneisen_parameter": [[82, 1.1], [82, 1.1], [82, 1.1], [82, 1.1], [94, 2.1], [94, 2.1], [94, 2.1], [94, 2.1], [112, 2.2], [112, 2.2], [112, 2.2], [112, 2.2], [160, 2.3], [160, 2.3], [160, 2.3], [160, 2.3], [182, 1.95], [182, 1.95], [182, 1.95], [182, 1.95], [216, 1.15], [216, 1.15], [216, 1.15], [216, 1.15], [237, 1.33], [237, 1.33], [237, 1.33], [237, 1.33], [259, 0.99], [259, 0.99], [259, 0.99], [259, 0.99], [281, 1.71], [281, 1.71], [281, 1.71], [281, 1.71], [339, 0.83], [339, 0.83], [339, 0.83], [339, 0.83], [359, 1.15], [359, 1.15], [359, 1.15], [359, 1.15], [426, 0.75], [426, 0.75], [426, 0.75], [426, 0.75], [509, 2.11], [509, 2.11], [509, 2.11], [509, 2.11], [515, 2.01], [515, 2.01], [515, 2.01], [515, 2.01], [745, 1.21], [745, 1.21], [745, 1.21], [745, 1.21]]}, {"at": "q = (0, 1/2, 1/2)", "percent_of_zone": 25.0, "modes_as_cm-1_and_gruneisen_parameter": [[79, -0.1], [79, -0.1], [88, 1.3], [88, 1.3], [89, 1.6], [89, 1.6], [99, 2.6], [99, 2.6], [104, 3.1], [104, 3.1], [114, 2.6], [114, 2.6], [138, 2.7], [138, 2.7], [162, 1.6], [162, 1.6], [171, 1.5], [171, 1.5], [190, 1.17], [190, 1.17], [196, 2.19], [196, 2.19], [220, 1.66], [220, 1.66], [223, 1.46], [223, 1.46], [226, 1.16], [226, 1.16], [266, 1.19], [266, 1.19], [269, 0.82], [269, 0.82], [286, 1.84], [286, 1.84], [291, 1.74], [291, 1.74], [326, 0.43], [326, 0.43], [329, 0.47], [329, 0.47], [352, 1.25], [352, 1.25], [361, 1.2], [361, 1.2], [441, 0.87], [441, 0.87], [442, 0.89], [442, 0.89], [504, 2.1], [504, 2.1], [507, 2.03], [507, 2.03], [511, 2.11], [511, 2.11], [514, 2.02], [514, 2.02], [744, 1.21], [744, 1.21], [746, 1.21], [746, 1.21]]}, {"at": "q = (1/2, 1/2, 1/2)", "percent_of_zone": 25.0, "modes_as_cm-1_and_gruneisen_parameter": [[90, 1.6], [90, 1.6], [90, 1.6], [90, 1.6], [97, 1.9], [97, 1.9], [97, 1.9], [97, 1.9], [111, 1.8], [111, 1.8], [111, 1.8], [111, 1.8], [141, 1.3], [141, 1.3], [141, 1.3], [141, 1.3], [178, 1.87], [178, 1.87], [178, 1.87], [178, 1.87], [195, 1.42], [195, 1.42], [195, 1.42], [195, 1.42], [240, 1.75], [240, 1.75], [240, 1.75], [240, 1.75], [264, 1.24], [264, 1.24], [264, 1.24], [264, 1.24], [307, 1.5], [307, 1.5], [307, 1.5], [307, 1.5], [321, 0.72], [321, 0.72], [321, 0.72], [321, 0.72], [355, 1.16], [355, 1.16], [355, 1.16], [355, 1.16], [447, 0.93], [447, 0.93], [447, 0.93], [447, 0.93], [471, 2.04], [471, 2.04], [471, 2.04], [471, 2.04], [520, 2.09], [520, 2.09], [520, 2.09], [520, 2.09], [738, 1.22], [738, 1.22], [738, 1.22], [738, 1.22]]}]}, "measured": ["The measured bulk modulus is 157 GPa (quoted by Verma, arXiv:2303.14630, 2023).", "The measured linear thermal expansion is 8.77 × 10⁻⁶/K, at room temperature (quoted by Schick et al., arXiv:1701.03966, 2017).", "Measured: bulk modulus 157 GPa (powder, quoted from McKnight et al. and Knight and Bull).", "Measured: density 5.48 g/cm³.", "Measured: density 5.52 g/cm³ (theoretical (X-ray) density, alternative report).", "Measured: density 5.45 g/cm³.", "Measured: heat capacity 103.4 J/(mol K) (powder, 298.15 K, drop calorimetry).", "Measured: heat capacity 20.68 J/(K·mol of atoms) (298 K).", "Measured: linear thermal expansion coefficient 8.77 10⁻⁶/K (295 K, compiled room-temperature measurements).", "Measured: linear thermal expansion coefficient 9.64 10⁻⁶/K (298 to 1273 K).", "Measured: linear thermal expansion coefficient 12.09 10⁻⁶/K (orthorhombic perovskite, along c, 295 to 953 K, high-temperature powder XRD).", "Measured: linear thermal expansion coefficient 9.6 10⁻⁶/K (mean).", "Measured: volume 13.79 Å³/atom (diffraction)."], "structure": {"cell": {"a": 5.839, "b": 8.209, "c": 5.794}, "sites": [["Sr", "4c", 0.0303, 0.25, 0.4933], ["Zr", "4a", 0, 0, 0], ["O", "4c", 0.4814, 0.25, 0.5744], ["O", "8d", 0.2147, 0.5393, 0.7145]], "relaxed_in": "r²SCAN", "starting_structure": "a measured one from the Crystallography Open Database"}, "ground_state": {"method": "r²SCAN", "program": "dft", "energy_above_hull_meV_per_atom": 0, "magnetic_order": "none"}, "notes_on_the_results": {"notes": ["As a check, a set that samples the zone more coarsely (one special wavevector, in a supercell of 40 atoms) gives a mean coefficient of 8.0 × 10⁻⁶/K and a mean Grüneisen parameter of 1.55, both at 300 K. Along an axis the two sets' coefficients differ by up to 0.8 × 10⁻⁶/K. Both sets were chosen by the learned potentials PET-OMAD and PET-MAD, which give 9.1 and 8.6 × 10⁻⁶/K for the mean coefficient at 300 K, on structures that the potentials relaxed and DFT didn't.", "In the coarser set of wavevectors, the Grüneisen parameters of the groups of modes differ by up to 0.11, and their mean frequencies by up to 3%.", "Modes with a negative Grüneisen parameter cancel under 1% of what the rest adds to the mean coefficient. In the coarser set that share is 0%.", "In DFT the crystal has no imaginary mode at the wavevectors that were calculated for these numbers, near the volume that zero-point motion gives it. It is stable throughout the zone in the learned potentials PET-OMAD, PET-MAD and PET-OMat, on structures that the potentials relaxed and DFT didn't.", "A separate calculation of its harmonic spectrum, by frozen waves, found no imaginary mode at its own wavevectors."]}, "run_times": {"this_property": ["The learned potential PET-OMAD, relaxation, and quasi-harmonic phonons in supercells (20-atom unit cell): 4.1 min on 4 vCPUs (AMD EPYC).", "The learned potential PET-MAD, relaxation, and quasi-harmonic phonons in supercells (20-atom unit cell): 6.2 min on 4 vCPUs (AMD EPYC).", "The learned potential PET-OMat, relaxation, and quasi-harmonic phonons in supercells (20-atom unit cell): 4.7 min on 4 vCPUs (AMD EPYC).", "r²SCAN single point, 30 runs (20 atoms, 90 k-points): 17 to 30 s each on 4 vCPUs (AMD EPYC), summing to 11 min.", "r²SCAN single point, 192 runs (40 atoms): from 10 s (16 k-points) to 24 s (3×3×3 k-mesh) on 16 vCPUs (AMD EPYC), summing to 48 min.", "Together these used 15 vCPU-hours."]}}